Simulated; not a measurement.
{"material": "Fe(110) on CaF₂(111) (fluorite structure)", "family": "metal films on oxides and halides", "design": {"metal": "Fe(110)", "substrate": "CaF2(111)"}, "interface": "Fe(110) on CaF₂(111) (fluorite structure)", "metal_structure": "bcc", "model": "A clean film on a clean face, at 0 K. It is strained to a common cell with at least six of its atoms to a layer, and never to a smaller one or a multiple of that, even where the two lattices match, so it usually meets the face at many different sites. The work of adhesion is the work to part them, or twice the metal's surface energy if that is less. The contact angle follows from it by the Young–Dupré equation.", "method": "r²SCAN+rVV10 with PAW at 450 eV, in the DFT code. The learned potential PET-MAD searched for the face's reconstruction and the film's placing, and DFT relaxed the lowest that it found, with the ceramic's lower half held and the film's outer layers rigid. There is no dipole correction. Each material's crystal and surface energy, and an insulator's band edges, were calculated once beforehand, and aren't among this design's timed runs.", "check_against_measurements": {"summary": "The work of adhesion was compared with published wetting, mostly read at second hand (Harding 1970, Ogino 1973, Li 1992, Gladkikh 2015, and others). Nearly all is of liquid drops, whose works were divided by 0.78, the median ratio of the liquids' measured tensions to the calculated surface energies. On 46 pairs, changes were 0.73 J/m² off, against 0.84 for predicting none, but changes of substrate alone were no better than predicting none, and Fe, Co and Ni on silica came out about 1 J/m² too low. So the least change is supported only for a change of metal. A single contact angle, fitted to all pairs, does better, at 0.60. Pairs that reacted in the laboratory were left out, though some are allowed here, such as Ti on MgO. The angle was not scored, and the height and the barrier are unchecked. Three pairs that were found later, on Y₂O₃ and BaTiO₃, were missed by 0.4 to 0.6 J/m², and leave those figures nearly as they are. Only 16 of the listed crystals were compared, so the rest are unchecked, as are films of Sb, Bi and compounds.", "properties": {"work of adhesion": {"bar": "missed, with an error in a change of 0.73 J/m² where at most 0.45 was allowed, and 73% of signs right where 80% were needed", "least_change_taken_as_resolved": "0.8 J/m²"}}, "failed": {"a work of adhesion's change between two substrates": "an error in a change of 0.68 J/m², against a bar of 0.45 and 0.60 for predicting no change"}}, "warnings": ["PET-MAD has no spin and distorts iron films, so this placing is little better than random. A defect left in the film can lower the work by about 0.25 J/m².", "The pair was screened for reactions by a potential with no spin, which can miss this metal's."], "work_of_adhesion_J_per_m2": 0.49, "work_to_part_J_per_m2": 0.49, "work_to_part_before_sides_relax_J_per_m2": 0.67, "work_to_part_by_PET_MAD_J_per_m2": 0.86, "given_back_as_sides_relax_J_per_m2": {"film": 0.15, "ceramic": 0.04}, "contact_angle_degrees": 146, "metal_surface_energy_J_per_m2": 2.84, "ceramic_surface_energy_mean_of_both_faces_J_per_m2": 0.6, "first_layer_above_highest_ceramic_atom_angstrom": 2.34, "first_layer_to_nearest_ceramic_atom": {"Fe–F": {"least_angstrom": 2.24, "mean_angstrom": 2.77, "film_atoms": 9, "film_atoms_near_the_least": 4, "near_means_within_angstrom": 0.35}, "Fe–Ca": {"least_angstrom": 3.36, "mean_angstrom": 3.47, "film_atoms": 9, "film_atoms_near_the_least": 9, "near_means_within_angstrom": 0.35}}, "in_the_top_angstrom_of_a_cell_of_the_bare_face": "1 F and 1 Ca", "area_angstrom2": 50.8, "film_principal_strains": [0.0328, -0.0514], "angle_as_laid_between_film_shortest_in_plane_bond_and_face_shortest_repeat_degrees": 0.0, "k_mesh": [4, 3, 1], "electron_barrier_with_HSE06_edges_eV": 3.44, "ceramic_HSE06_gap_on_its_mesh_eV": 9.53, "barrier_range_over_the_middle_atoms_eV": 0.27, "barrier_definition": "The bulk's HSE06 conduction edge, lined up on the electrostatic potential at the slab's middle atoms, less the slab's r²SCAN+rVV10 Fermi level. The range is the span of those atoms' line-ups. That span is between single sites of a thin, relaxed slab, and isn't the mean's error. In 173 test designs the innermost atoms alone moved the mean by at most about 0.25 eV.", "bulk_HSE06_and_r2SCAN_edges_seconds_on_16_CPUs": 4, "structure_relaxed_by_PET_MAD": {"cell_angstrom": [[5.745, 3.317, 0.0], [-3.83, 6.633, 0.0], [0.0, 0.0, 26.815]], "elements": ["F", "F", "F", "F", "Ca", "Ca", "Ca", "Ca", "F", "F", "F", "F", "F", "F", "F", "F", "Ca", "Ca", "Ca", "Ca", "F", "F", "F", "F", "F", "F", "F", "F", "Ca", "Ca", "Ca", "Ca", "F", "F", "F", "F", "Fe", "Fe", "Fe", "Fe", "Fe", "Fe", "Fe", "Fe", "Fe", "Fe", "Fe", "Fe", "Fe", "Fe", "Fe", "Fe", "Fe", "Fe", "Fe", "Fe", "Fe", "Fe", "Fe", "Fe", "Fe", "Fe", "Fe", "Fe", "Fe", "Fe", "Fe", "Fe", "Fe", "Fe", "Fe", "Fe"], "positions_angstrom": [[1.919, 5.528, 5.5], [-1.91, 5.528, 5.5], [0.004, 8.845, 5.5], [0.004, 2.212, 5.5], [0.001, 4.42, 6.313], [1.916, 7.737, 6.313], [-1.914, 7.737, 6.313], [3.831, 4.42, 6.313], [-1.912, 3.316, 7.116], [0.002, 6.633, 7.116], [-3.827, 6.633, 7.116], [1.917, 3.316, 7.116], [0.001, 4.422, 8.659], [1.916, 7.739, 8.659], [-1.914, 7.739, 8.659], [3.83, 4.422, 8.659], [-1.915, 3.317, 9.454], [-0.0, 6.633, 9.454], [0.0, 0.0, 9.454], [1.915, 3.317, 9.454], [1.909, 5.516, 10.337], [-1.899, 5.516, 10.281], [3.8, 2.213, 10.321], [0.015, 2.238, 10.307], [3.809, 6.595, 11.889], [0.024, 6.65, 11.893], [1.91, 9.959, 11.802], [1.909, 3.341, 11.971], [1.906, 5.536, 12.69], [-1.939, 5.537, 12.562], [3.838, 2.202, 12.648], [-0.007, 2.211, 12.609], [-0.134, 4.514, 13.485], [1.957, 7.83, 13.443], [-1.958, 7.661, 13.442], [3.987, 4.334, 13.499], [3.453, 10.564, 15.433], [2.286, 8.272, 15.474], [6.753, 9.496, 15.861], [2.159, 12.625, 15.69], [0.884, 10.594, 15.53], [5.454, 11.699, 15.879], [4.887, 8.122, 15.473], [-0.26, 12.738, 15.655], [4.123, 13.908, 15.889], [4.851, 9.738, 17.255], [3.597, 7.666, 17.362], [2.362, 5.609, 17.511], [3.631, 11.891, 17.368], [2.314, 9.823, 17.317], [1.126, 7.805, 17.466], [2.33, 14.175, 17.402], [1.024, 12.012, 17.452], [-0.18, 10.01, 17.489], [3.802, 10.268, 19.296], [2.312, 8.426, 19.296], [6.568, 9.9, 19.296], [2.525, 12.479, 19.296], [1.036, 10.637, 19.296], [5.291, 12.111, 19.296], [5.078, 8.057, 19.296], [-0.241, 12.848, 19.296], [4.014, 14.322, 19.296], [5.184, 10.084, 21.315], [3.695, 8.241, 21.315], [2.206, 6.399, 21.315], [3.908, 12.295, 21.315], [2.419, 10.452, 21.315], [0.929, 8.61, 21.315], [2.631, 14.506, 21.315], [1.142, 12.664, 21.315], [-0.347, 10.821, 21.315]]}, "structure_relaxed_by_DFT": {"cell_angstrom": [[5.745, 3.317, 0.0], [-3.83, 6.633, 0.0], [0.0, 0.0, 26.815]], "elements": ["F", "F", "F", "F", "Ca", "Ca", "Ca", "Ca", "F", "F", "F", "F", "F", "F", "F", "F", "Ca", "Ca", "Ca", "Ca", "F", "F", "F", "F", "F", "F", "F", "F", "Ca", "Ca", "Ca", "Ca", "F", "F", "F", "F", "Fe", "Fe", "Fe", "Fe", "Fe", "Fe", "Fe", "Fe", "Fe", "Fe", "Fe", "Fe", "Fe", "Fe", "Fe", "Fe", "Fe", "Fe", "Fe", "Fe", "Fe", "Fe", "Fe", "Fe", "Fe", "Fe", "Fe", "Fe", "Fe", "Fe", "Fe", "Fe", "Fe", "Fe", "Fe", "Fe"], "positions_angstrom": [[1.919, 5.528, 5.5], [-1.91, 5.528, 5.5], [0.004, 8.845, 5.5], [0.004, 2.212, 5.5], [0.001, 4.42, 6.313], [1.916, 7.737, 6.313], [-1.914, 7.737, 6.313], [3.831, 4.42, 6.313], [-1.912, 3.316, 7.116], [0.002, 6.633, 7.116], [-3.827, 6.633, 7.116], [1.917, 3.316, 7.116], [0.001, 4.422, 8.659], [1.916, 7.739, 8.659], [-1.914, 7.739, 8.659], [3.83, 4.422, 8.659], [-1.915, 3.317, 9.454], [0.0, 6.633, 9.454], [0.0, 0.0, 9.454], [1.915, 3.317, 9.454], [1.914, 5.508, 10.266], [-1.908, 5.513, 10.219], [3.812, 2.207, 10.26], [0.017, 2.226, 10.26], [3.819, 6.576, 11.807], [0.024, 6.615, 11.796], [1.918, 9.947, 11.757], [1.922, 3.311, 11.882], [1.918, 5.519, 12.645], [-1.936, 5.491, 12.501], [3.838, 2.174, 12.609], [0.022, 2.194, 12.607], [-0.108, 4.445, 13.375], [1.932, 7.786, 13.339], [-1.911, 7.6, 13.383], [3.952, 4.359, 13.404], [3.747, 10.295, 15.538], [2.177, 8.449, 15.645], [6.482, 9.891, 15.827], [2.452, 12.423, 15.939], [0.844, 10.698, 15.561], [5.198, 12.112, 15.925], [5.089, 7.997, 15.537], [-0.362, 12.878, 15.868], [3.911, 14.31, 15.881], [5.066, 10.047, 17.775], [3.598, 8.206, 17.71], [2.096, 6.359, 17.829], [3.817, 12.247, 17.858], [2.326, 10.403, 17.707], [0.866, 8.558, 17.806], [2.499, 14.473, 17.796], [1.028, 12.622, 17.822], [-0.428, 10.773, 17.798], [3.704, 10.222, 19.827], [2.215, 8.379, 19.827], [6.47, 9.853, 19.827], [2.428, 12.433, 19.827], [0.938, 10.59, 19.827], [5.193, 12.064, 19.827], [4.981, 8.011, 19.827], [-0.338, 12.801, 19.827], [3.917, 14.276, 19.827], [5.087, 10.038, 21.846], [3.598, 8.195, 21.846], [2.108, 6.352, 21.846], [3.81, 12.249, 21.846], [2.321, 10.406, 21.846], [0.832, 8.563, 21.846], [2.534, 14.46, 21.846], [1.044, 12.617, 21.846], [-0.445, 10.774, 21.846]]}, "run_times": ["search of a film's placings with PET-MAD (72 atoms): 62 s on 16 vCPUs (Intel Xeon).", "r²SCAN+rVV10 relaxation of a slab, 5 runs (36 to 72 atoms): 20 to 921 s each on 16 vCPUs (AMD EPYC, Intel Xeon).", "r²SCAN+rVV10 levels of a slab (72 atoms): 77 s on 16 vCPUs (AMD EPYC)."]}